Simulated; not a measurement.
{"material": "Fm-3m LaMg₃(111) on P6₃/m Nb₃S₄(10-10)", "family": "joints between two conductors", "design": {"substrate": "Nb3S4", "film": "LaMg3", "fit": 1}, "method": "One abrupt interface between two stoichiometric slabs in vacuum, at 0 K, with the film strained to the substrate. Indices are on the axes of each space group's standard setting. Each crystal was relaxed beforehand in r²SCAN+rVV10 in VASP. The learned potential PET-MAD ranked its faces and endings, and with D3 chose the arrangement, and but for magnetic metals and some other magnets set the film's thinning and inner displacements and each slab's far face, which DFT holds as they are. r²SCAN+rVV10 in our DFT code (PAW, 480 eV, dipole correction) relaxed up to 6 Å on each side of the interface, and the same atoms of each slab alone, for up to three pairs of endings. The values are those of the pair with the highest work of separation less the cost of its two cuts, which is the potential's less what the bare slabs gain in DFT.", "check_against_measurements": {"summary": "The works were compared with published values for 30 pairs. The 6 pairs of solid elements, whose values rest on estimated surface energies, were 0.27 J/m² off (root mean square), but the 24 of a metal on a carbide, nitride or boride, mostly measured as liquid drops and then raised by 28% (the median by which the solid metals' calculated surface energies exceed their liquids' measured surface tensions), were 1.3 J/m² too high on average, and their differences hardly beat predicting none (1.15 against 1.26 J/m²). The work functions of 41 faces, nearly all of elements, were 0.31 eV off, and 0.11 eV too low on average. Works between other compounds, and the distance, are unchecked. About a fifth of the library was added after this comparison: most of its magnets, ordered alloys and semimetals, every crystal of over 24 atoms, and those with Pr, Nd or a noble gas.", "properties": {"work of separation": {"bar": "missed, with an error in a change of 1.18 J/m², against a bar of 0.45 and 1.44 for predicting no change", "least_change_taken_as_resolved": "1.45 J/m²"}, "contact potential": {"bar": "missed, with an error in a change of 0.41 eV, against a bar of 0.30 and 0.82 for predicting no change", "least_change_taken_as_resolved": "0.45 eV"}}}, "warnings": ["Nothing tests how far the two crystals would react in time, or whether this interface could be grown. Other faces, endings or oxygen contents can give very different values."], "caution": "Some of these results are doubtful; see the notes after them.", "substrate": {"formula": "Nb3S4", "space_group": "P6_3/m", "lattice_lengths_A": [9.586, 9.586, 3.385], "face": "(10-10)", "cells_in_the_ending": 1, "outer_planes_before_relaxing": "Nb, S at 0.5 Å, S at 1.4 Å, Nb at 1.9 Å", "on_the_relaxed_bare_face": "each element's outermost atom lies at a depth of 0.0 Å for Nb and 0.2 Å for S", "bare_work_function_eV": 3.64}, "film": {"formula": "LaMg3", "space_group": "Fm-3m", "lattice_lengths_A": [7.47, 7.47, 7.47], "face": "(111)", "cells_in_the_ending": 1, "outer_planes_before_relaxing": "Mg, La at 1.1 Å, Mg at 2.2 Å", "on_the_relaxed_bare_face": "each element's outermost atom lies at a depth of 0.0 Å for Mg and 1.5 Å for La", "note": "The lattice lengths are the unstrained crystal's, and the bare levels the strained film's.", "bare_work_function_eV": 3.58}, "fit": "4 cells of LaMg₃(111) on 3 of Nb₃S₄(10-10), with [1-21] along [1-210], in 97.3 Å² and 132 atoms; the film is strained by +4.8% and −3.9% in the plane and +0.1% along its normal", "values": {"work_of_separation_J_per_m2": 1.99, "shortest_distance_across_A": 2.54, "contact_potential_eV": -0.06}, "standard_errors": {"work_of_separation_J_per_m2": 0.01, "contact_potential_eV": 1.3, "shortest_distance_across_A": 0.08}, "definitions": {"work_of_separation_J_per_m2": "The energy to part the interface into two relaxed slabs, with the film still strained.", "shortest_distance_across_A": "The shortest distance between an atom of the substrate and one of the film.", "contact_potential_eV": "The film's work function less the substrate's, on the bare faces that join.", "standard_errors": "Rough allowances for tied endings, a field in a slab, charge in r²SCAN's bands or a semimetal's gap on the k-mesh. They aren't statistical, and leave out the method's own error."}, "search": ["the learned potential PET-MAD, with D3's dispersion, relaxed 96 placings of 6 pairs of endings, and has a work of separation of 2.13 J/m² for this one", "Nb₃S₄ ends, before relaxing and in one cell of its face, in Nb, S at 0.5 Å, S at 1.4 Å, Nb at 1.9 Å", "LaMg₃ ends, before relaxing and in one cell of its face, in Mg, La at 1.1 Å, Mg at 2.2 Å"], "other_endings": ["in the same DFT with Nb₃S₄ ending in S, S₂ at 0.4 Å, Nb at 0.7 Å, Nb₂ at 1.8 Å and LaMg₃ ending in La, Mg at 1.1 Å, Mg at 2.2 Å, which ranks 0.02 J/m² behind: contact potential −2.66 eV and work of separation 1.97 J/m², with a bare work function of 5.08 eV for Nb₃S₄, a bare work function of 2.42 eV for LaMg₃ and La–S nearest across (its joined cell's furthest atom, of La, moved 1.01 Å)", "in the same DFT with Nb₃S₄ ending in S, S₂ at 0.4 Å, Nb at 0.7 Å, Nb₂ at 1.8 Å, which ranks 0.20 J/m² behind: contact potential −1.50 eV and work of separation 1.78 J/m², with a bare work function of 5.08 eV for Nb₃S₄ and Mg–S nearest across (its joined cell's furthest atom, of La, moved 1.44 Å; less sure, for a rearranged joined cell and a rearranged bare slab)", "another pair of endings ties with the first, in this ranking or in the potential's alone, so its values could have come first"], "bonding": "shortest distance across 2.54 Å (Mg–S, the film's atom first); contacts within 1.17 times their covalent radii and 0.7 Å of both atoms' shortest: Mg–S 6.2 per nm² at 2.54–2.86 Å, La–S 5.1 per nm² at 2.77–3.07 Å, Mg–Nb 9.2 per nm² at 2.78–3.28 Å, La–Nb 4.1 per nm² at 3.09–3.21 Å", "structure": {"cell_A": [[0.0, 9.586, 0.0], [-10.154, 0.0, 0.0], [0.0, 0.0, 40.96]], "symbols": "S S S Nb Nb Nb Nb S S S Nb S S Nb S S S Nb Nb Nb Nb S S S Nb S S Nb S S S Nb Nb Nb Nb S S S Nb S S Nb S S S Nb Nb Nb Nb S S S Nb S S Nb S S S Nb Nb Nb Nb S S S Nb S S Nb S S S Nb Nb Nb Nb S S S Nb S S Nb Mg Mg La Mg Mg Mg La Mg Mg Mg La Mg Mg Mg La Mg Mg Mg La Mg Mg Mg La Mg Mg Mg La Mg Mg Mg La Mg Mg Mg La Mg Mg Mg La Mg Mg Mg La Mg Mg Mg La Mg", "substrate_atoms": 84, "positions_from_the_learned_potential_A": [[-4.23, 1.79, 6.67], [-5.92, 4.77, 6.95], [-5.92, 8.28, 7.17], [-4.23, 6.55, 7.59], [-5.92, 1.14, 8.3], [-4.23, 3.45, 8.46], [-5.92, 7.57, 9.59], [-4.23, 5.77, 9.85], [-4.23, 9.51, 9.84], [-5.93, 2.8, 10.13], [-5.92, 0.68, 11.67], [-5.92, 7.82, 12.13], [-4.23, 1.76, 13.09], [-4.23, 8.91, 13.55], [-4.23, 6.72, 15.0], [-5.92, 0.0, 15.38], [-5.92, 3.69, 15.47], [-4.23, 1.93, 15.7], [-5.92, 6.05, 16.64], [-4.23, 8.32, 16.88], [-5.91, 2.85, 17.8], [-4.23, 1.08, 18.05], [-4.24, 4.78, 18.14], [-5.93, 7.65, 18.54], [-5.95, 5.48, 19.96], [-5.9, 3.0, 20.54], [-4.26, 6.63, 21.32], [-4.12, 4.18, 21.78], [-0.85, 1.79, 6.67], [-2.54, 4.77, 6.95], [-2.54, 8.28, 7.17], [-0.84, 6.55, 7.59], [-2.54, 1.14, 8.3], [-0.85, 3.45, 8.46], [-2.54, 7.57, 9.59], [-0.85, 5.77, 9.85], [-0.85, 9.51, 9.84], [-2.54, 2.8, 10.13], [-2.54, 0.68, 11.67], [-2.54, 7.82, 12.13], [-0.85, 1.76, 13.09], [-0.85, 8.91, 13.55], [-0.85, 6.72, 15.0], [-2.54, 0.0, 15.38], [-2.54, 3.69, 15.47], [-0.85, 1.93, 15.7], [-2.54, 6.05, 16.63], [-0.84, 8.32, 16.88], [-2.54, 2.84, 17.79], [-0.85, 1.08, 18.05], [-0.84, 4.78, 18.14], [-2.54, 7.65, 18.54], [-2.54, 5.47, 19.94], [-2.56, 2.93, 20.39], [-0.79, 6.61, 21.37], [-0.97, 4.15, 21.74], [-7.61, 1.79, 6.67], [-9.31, 4.77, 6.95], [-9.31, 8.28, 7.17], [-7.61, 6.55, 7.59], [-9.31, 1.14, 8.3], [-7.62, 3.45, 8.46], [-9.31, 7.57, 9.59], [-7.62, 5.77, 9.85], [-7.62, 9.51, 9.84], [-9.31, 2.8, 10.13], [-9.31, 0.68, 11.67], [-9.31, 7.82, 12.13], [-7.62, 1.76, 13.09], [-7.62, 8.91, 13.55], [-7.62, 6.72, 15.0], [-9.31, 0.0, 15.38], [-9.31, 3.69, 15.47], [-7.62, 1.93, 15.7], [-9.3, 6.05, 16.64], [-7.62, 8.32, 16.87], [-9.32, 2.85, 17.8], [-7.61, 1.06, 18.09], [-7.61, 4.78, 18.14], [-9.3, 7.65, 18.54], [-9.29, 5.48, 19.95], [-9.34, 2.99, 20.5], [-7.6, 6.68, 21.38], [-7.63, 4.25, 21.83], [-0.11, 0.1, 34.29], [-0.11, 3.25, 33.69], [-2.65, 1.54, 32.53], [-0.11, 9.41, 31.33], [-0.11, 3.08, 30.34], [-2.65, 1.53, 29.25], [-0.12, 9.43, 28.18], [-0.13, 2.97, 26.8], [-2.79, 1.37, 26.14], [-0.58, 9.26, 25.05], [-9.46, 2.2, 23.43], [-2.55, 1.49, 22.79], [-5.19, 0.1, 34.29], [-5.19, 3.25, 33.69], [-7.73, 1.54, 32.53], [-5.19, 9.41, 31.33], [-5.19, 3.08, 30.34], [-7.73, 1.53, 29.25], [-5.19, 9.43, 28.18], [-5.22, 2.98, 26.94], [-7.71, 1.22, 26.21], [-5.01, 8.92, 24.98], [-5.78, 2.21, 23.5], [-7.62, 1.09, 20.64], [-2.65, 4.9, 34.29], [-2.65, 8.04, 33.69], [-5.19, 6.33, 32.53], [-2.65, 4.62, 31.33], [-2.65, 7.87, 30.34], [-5.19, 6.32, 29.25], [-2.65, 4.64, 28.18], [-2.67, 7.77, 27.0], [-5.06, 6.07, 26.22], [-2.52, 4.08, 24.49], [-2.55, 7.18, 23.45], [-5.74, 6.03, 23.33], [-7.73, 4.9, 34.29], [-7.73, 8.04, 33.69], [-0.11, 6.33, 32.53], [-7.73, 4.62, 31.33], [-7.73, 7.87, 30.34], [-0.11, 6.32, 29.25], [-7.73, 4.64, 28.18], [-7.69, 7.66, 26.92], [-0.18, 6.24, 26.25], [-7.61, 4.54, 25.04], [-7.98, 8.5, 23.57], [-9.69, 5.73, 23.51]], "relaxed_positions_A": [[-4.23, 1.79, 6.67], [-5.92, 4.77, 6.95], [-5.92, 8.28, 7.17], [-4.23, 6.55, 7.59], [-5.92, 1.14, 8.3], [-4.23, 3.45, 8.46], [-5.92, 7.57, 9.59], [-4.23, 5.77, 9.85], [-4.23, 9.51, 9.84], [-5.93, 2.8, 10.13], [-5.92, 0.68, 11.67], [-5.92, 7.82, 12.13], [-4.23, 1.76, 13.09], [-4.23, 8.91, 13.55], [-4.23, 6.72, 15.0], [-5.92, 0.0, 15.38], [-5.92, 3.69, 15.47], [-4.23, 1.93, 15.7], [-5.93, 6.04, 16.63], [-4.23, 8.33, 16.88], [-5.91, 2.86, 17.8], [-4.23, 1.1, 18.06], [-4.25, 4.79, 18.15], [-5.93, 7.65, 18.52], [-5.97, 5.5, 19.99], [-5.92, 3.02, 20.59], [-4.28, 6.67, 21.32], [-4.13, 4.21, 21.79], [-0.85, 1.79, 6.67], [-2.54, 4.77, 6.95], [-2.54, 8.28, 7.17], [-0.84, 6.55, 7.59], [-2.54, 1.14, 8.3], [-0.85, 3.45, 8.46], [-2.54, 7.57, 9.59], [-0.85, 5.77, 9.85], [-0.85, 9.51, 9.84], [-2.54, 2.8, 10.13], [-2.54, 0.68, 11.67], [-2.54, 7.82, 12.13], [-0.85, 1.76, 13.09], [-0.85, 8.91, 13.55], [-0.85, 6.72, 15.0], [-2.54, 0.0, 15.38], [-2.54, 3.69, 15.47], [-0.85, 1.93, 15.7], [-2.54, 6.05, 16.62], [-0.84, 8.33, 16.88], [-2.54, 2.86, 17.79], [-0.85, 1.1, 18.06], [-0.84, 4.79, 18.15], [-2.54, 7.65, 18.53], [-2.55, 5.49, 19.98], [-2.57, 2.99, 20.4], [-0.8, 6.64, 21.36], [-0.97, 4.17, 21.77], [-7.61, 1.79, 6.67], [-9.31, 4.77, 6.95], [-9.31, 8.28, 7.17], [-7.61, 6.55, 7.59], [-9.31, 1.14, 8.3], [-7.62, 3.45, 8.46], [-9.31, 7.57, 9.59], [-7.62, 5.77, 9.85], [-7.62, 9.51, 9.84], [-9.31, 2.8, 10.13], [-9.31, 0.68, 11.67], [-9.31, 7.82, 12.13], [-7.62, 1.76, 13.09], [-7.62, 8.91, 13.55], [-7.62, 6.72, 15.0], [-9.31, 0.0, 15.38], [-9.31, 3.69, 15.47], [-7.62, 1.93, 15.7], [-9.31, 6.04, 16.63], [-7.62, 8.32, 16.87], [-9.32, 2.86, 17.8], [-7.62, 1.08, 18.11], [-7.62, 4.78, 18.16], [-9.31, 7.65, 18.53], [-9.28, 5.5, 19.99], [-9.32, 3.02, 20.55], [-7.61, 6.74, 21.37], [-7.64, 4.29, 21.88], [-0.1, 0.03, 34.44], [-0.1, 3.18, 33.85], [-2.64, 1.47, 32.68], [-0.09, 9.35, 31.48], [-0.1, 3.01, 30.49], [-2.64, 1.46, 29.4], [-0.1, 9.36, 28.33], [-0.12, 2.9, 26.89], [-2.72, 1.31, 26.22], [-0.44, 9.2, 25.17], [-9.43, 2.23, 23.49], [-2.52, 1.58, 22.92], [-5.17, 0.03, 34.44], [-5.17, 3.18, 33.85], [-7.71, 1.47, 32.68], [-5.17, 9.35, 31.48], [-5.17, 3.01, 30.49], [-7.71, 1.46, 29.4], [-5.17, 9.36, 28.33], [-5.2, 2.91, 27.02], [-7.7, 1.17, 26.32], [-4.97, 8.99, 25.13], [-5.79, 2.29, 23.56], [-7.61, 1.05, 20.65], [-2.64, 4.83, 34.44], [-2.64, 7.97, 33.85], [-5.17, 6.26, 32.68], [-2.63, 4.55, 31.48], [-2.63, 7.8, 30.49], [-5.17, 6.25, 29.4], [-2.64, 4.57, 28.33], [-2.65, 7.74, 27.02], [-5.06, 6.03, 26.28], [-2.53, 4.19, 24.61], [-2.56, 7.34, 23.38], [-5.7, 6.02, 23.36], [-7.71, 4.83, 34.44], [-7.71, 7.97, 33.85], [-0.1, 6.26, 32.68], [-7.71, 4.55, 31.48], [-7.71, 7.8, 30.49], [-0.1, 6.25, 29.4], [-7.71, 4.57, 28.33], [-7.69, 7.61, 26.95], [-0.18, 6.12, 26.32], [-7.64, 4.64, 25.14], [-7.85, 8.51, 23.63], [-9.69, 5.81, 23.5]], "largest_force_eV_per_A": 0.072}, "notes_on_the_results": {"warnings": ["The joined cell has rearranged, moving an atom of Mg in LaMg₃ by 2.3 Å, and another search could end elsewhere.", "The crystals have begun to react or mix, and the values include that. These atoms have lost at least half of their shortest bonds to their own crystal, and are bonded to the other: 1 Mg of LaMg₃ (from Mg to S).", "Alone, the slab of LaMg₃ has rearranged, moving an atom of Mg by 3.2 Å. Its bare levels are that slab's, and the work is measured against it.", "In the joined cell, through much of the slab of LaMg₃, some distances between neighbours have changed by about 0.5 Å beyond any strain, so it may no longer have the structure that is named."]}, "run_times": ["structure search with the learned potential PET-MAD and D3 (132 atoms): 258 s on 16 vCPUs (Intel Xeon).", "r²SCAN+rVV10 relaxation of a slab in our DFT code, 7 runs (48 to 132 atoms): 42 to 429 s each on 16 vCPUs (AMD EPYC).", "r²SCAN+rVV10 single point of a slab in our DFT code, 7 runs (48 to 132 atoms): 60 to 310 s each on 16 vCPUs (AMD EPYC, Intel Xeon)."]}